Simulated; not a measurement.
{"material": "amorphous SiO₂/largely crystalline HfO₂ with an oxide layer of 50% Al and 50% Sn", "family": "dipole layers between amorphous silica and largely crystalline hafnia", "design": {"dopant": "Al", "codopant": "Sn", "share": 50}, "added_cations_1e14_per_cm2": {"Al": 3.63, "Sn": 3.63}, "method": "Learned potentials made this structure. NEP89 quenched the two films, and PET-MAD relaxed them, and then, with every mass set to 25 u, melted the middle of the stack at 5000 K, held it at 3200 K for 4.5 ps, cooled it to 1400 K in 9 ps and then to 100 K, and relaxed it. r²SCAN at 500 eV (PAW, Γ point, dipole correction) then relaxed it for up to 12 steps, towards 0.12 eV/Å. Atoms tagged 0 stayed where the potentials put them, and those tagged 2 moved as one body. The undoped stacks' and crystalline oxides' values were calculated beforehand in the DFT code, with the same PAW files. A threshold shift is the vacuum step of a blank, which is the same stack with a layer of HfO₂, less this stack's.", "check_against_measurements": "This method missed its check: for six elements, differences between mean shifts were 0.32 V off, where 0.25 was allowed and predicting no change gives 0.44. That supports a large change's direction, and not its size. The other quantities are unchecked. Measured with Al alone, in other stacks: +40 mV for each 10¹⁴/cm² (Suarez-Segovia et al., IEEE Electron Device Letters), and +0.12 V for 0.56 nm of its oxide (Zheng et al., IEEE Transactions on Electron Devices, 2022). No measured shift was compared for Sn.", "limits": "There is no silicon channel, gate metal or fixed charge, and the layer was put at the interface by hand. The potentials have no explicit long-range electrostatics. PET-MAD's energies favour large dipoles more than r²SCAN's do, so it probably exaggerates differences between layers. The slab's free faces can set its gap. The melt's height is fixed by an assumed volume for each oxide, which the added thickness mostly repeats.", "note": "This is one small glass. Its step scatters from glass to glass by 0.6 to 1.2 V, depending on the layer, so only the mean of many is a prediction. A state's shares are as the DFT code divides it among the atoms, and another division would give other shares.", "zero_of_the_shifts": "The blank only adds HfO₂ to HfO₂, which should shift nothing, yet its vacuum step lies 0.26 ± 0.05 V from that of the stack with no layer, for an unknown cause. So the zero of these shifts is unsure by about that much, and those from the blank were mostly more negative than the measured ones.", "threshold_shift_of_all_cells_V": {"mean": 0.034, "standard_error": 0.079, "cells": 118, "mean_from_the_stack_with_no_layer": 0.298}, "r2SCAN": {"vacuum_step_hafnia_less_silica_eV": -1.575, "slab_gap_eV": 3.223, "highest_filled_state_shares": {"Si": 0.0, "O": 0.96, "Hf": 0.04, "Sn": 0.0, "Al": 0.0}, "lowest_empty_state_shares": {"Si": 0.02, "O": 0.58, "Hf": 0.06, "Sn": 0.32, "Al": 0.02}, "threshold_shift_V": 0.049, "largest_force_left_eV_per_angstrom": 0.091, "dopants": {"Al": {"effective_coordination_number": 3.94, "oxygen_bond_angstrom": 1.785, "share_of_its_oxygens_on_Si": 0.33, "share_of_its_oxygens_on_Hf": 0.67}, "Sn": {"effective_coordination_number": 5.06, "oxygen_bond_angstrom": 2.062, "share_of_its_oxygens_on_Si": 0.42, "share_of_its_oxygens_on_Hf": 0.53}}, "Si_O_Si_bridges": 41, "oxygens_on_one_Si": 14, "O_O_bonds": 0}, "structure_from_the_learned_potentials": {"cell_angstrom": [10.5, 10.5, 29.0], "elements": "Si Si O O Si O Si O Si Si O O O O O O Si O O Si O O Si O O O O O Si O O O O Si O O Si Si O O Si O Si Si O O Si Si O O O O O O Si O O O O O O O Si O O Si O Si Si O O Si O O O Hf Hf O Hf Hf O Hf Hf O O O O O O Hf O O O O O O O O O Hf Hf O O O Hf Hf O O O Hf O O O O Hf O Hf O O Hf Hf O Hf Hf Hf Hf O O O O O Hf O Hf O O O O O Hf O O O Hf O O Sn O Al Al O O O O Al O Sn O Sn Sn O O O O O Al", "tags": "1010111100011110001000011011000000011001111000111010100111000110000100011122122211121221221112212221211211121222212111221211212111222211212111221111111111111111111111", "positions_angstrom": [[9.638, 4.994, 13.098], [3.743, 7.962, 6.229], [6.089, 6.215, 13.408], [6.683, 7.696, 8.124], [1.405, 8.994, 15.143], [1.194, 7.73, 9.611], [5.529, 6.284, 14.955], [2.71, 5.625, 9.251], [7.82, 4.75, 7.282], [2.595, 2.684, 7.559], [5.491, 1.182, 6.396], [0.376, 1.722, 13.343], [8.373, 7.632, 18.059], [4.557, 2.932, 12.647], [6.76, 9.846, 10.179], [7.615, 5.301, 8.801], [2.109, 6.927, 8.539], [10.08, 1.79, 8.395], [6.368, 6.512, 10.654], [6.416, 6.373, 9.009], [4.412, 10.348, 8.358], [3.906, 3.559, 7.878], [4.159, 0.345, 6.821], [5.835, 0.898, 13.555], [3.178, 0.736, 13.045], [9.396, 4.462, 7.119], [2.767, 9.94, 15.407], [4.775, 0.789, 10.982], [6.806, 7.455, 6.513], [1.114, 6.364, 7.407], [6.284, 1.548, 8.892], [2.072, 2.208, 8.995], [2.573, 7.153, 5.377], [4.028, 4.717, 8.999], [5.128, 5.672, 8.346], [0.306, 1.592, 10.843], [10.457, 8.77, 9.4], [6.64, 1.864, 7.327], [7.368, 5.939, 6.257], [9.326, 4.296, 14.56], [0.574, 2.663, 11.992], [0.487, 5.841, 13.298], [7.965, 9.435, 11.25], [9.496, 8.738, 6.585], [3.752, 9.564, 5.929], [1.523, 3.654, 6.885], [4.606, 1.301, 12.544], [0.763, 1.28, 9.352], [4.256, 4.137, 10.484], [0.493, 5.216, 5.19], [3.267, 5.344, 12.729], [6.892, 3.44, 7.05], [9.933, 3.783, 12.032], [9.544, 8.254, 8.146], [1.056, 6.641, 5.815], [9.334, 8.842, 10.55], [8.558, 0.109, 12.185], [0.791, 10.168, 9.196], [3.296, 7.754, 7.794], [2.926, 1.389, 6.668], [8.011, 1.134, 6.929], [0.508, 9.374, 16.471], [3.531, 3.967, 11.933], [10.473, 7.84, 5.632], [5.292, 7.533, 5.897], [9.605, 1.288, 6.901], [10.063, 10.273, 6.52], [5.525, 0.312, 9.614], [0.107, 3.94, 6.181], [7.954, 8.522, 6.042], [10.096, 2.412, 5.793], [7.048, 6.671, 12.166], [3.233, 2.251, 19.44], [8.461, 9.338, 20.017], [1.848, 4.04, 21.994], [8.567, 0.539, 23.375], [7.101, 2.471, 18.093], [4.566, 7.545, 21.8], [3.32, 0.541, 23.385], [5.981, 2.291, 22.275], [3.694, 10.323, 17.847], [1.812, 9.214, 18.471], [9.942, 3.606, 16.268], [9.818, 4.043, 21.789], [0.442, 2.32, 20.247], [9.817, 0.542, 21.793], [4.616, 2.294, 23.752], [3.201, 7.725, 17.702], [4.566, 0.545, 21.797], [0.734, 5.791, 22.275], [0.793, 7.332, 18.314], [5.771, 7.756, 18.087], [8.85, 0.035, 17.823], [9.815, 7.542, 21.79], [1.847, 7.543, 21.995], [8.219, 2.244, 16.399], [9.865, 2.294, 23.749], [7.425, 9.292, 23.799], [7.424, 5.787, 23.804], [7.191, 9.316, 18.474], [5.981, 9.291, 22.277], [6.102, 4.163, 18.291], [6.253, 0.683, 18.468], [2.174, 2.291, 23.811], [9.698, 7.431, 19.66], [9.716, 0.492, 19.683], [3.166, 5.814, 19.604], [2.175, 9.292, 23.81], [0.456, 9.233, 20.062], [3.319, 7.541, 23.387], [7.096, 0.541, 21.984], [4.566, 4.049, 21.8], [1.846, 0.541, 21.997], [5.733, 9.285, 20.099], [0.734, 2.291, 22.279], [5.65, 2.382, 20.139], [7.087, 6.007, 18.117], [5.691, 5.906, 20.032], [9.866, 9.287, 23.75], [8.57, 7.538, 23.376], [9.686, 4.149, 19.671], [7.423, 2.289, 23.798], [4.538, 0.556, 19.629], [4.37, 7.562, 19.657], [0.733, 9.29, 22.278], [6.784, 0.998, 15.266], [7.097, 4.041, 21.985], [0.781, 3.761, 18.209], [1.21, 5.097, 16.081], [1.947, 7.526, 14.985], [7.093, 7.539, 21.991], [3.319, 4.041, 23.386], [9.865, 5.788, 23.746], [8.569, 4.038, 23.374], [0.416, 5.706, 20.168], [8.769, 0.232, 14.925], [4.616, 5.792, 23.761], [0.962, 0.662, 18.455], [2.173, 5.792, 23.806], [4.507, 4.093, 19.585], [4.827, 7.738, 15.056], [8.411, 5.766, 19.797], [4.618, 9.294, 23.756], [5.979, 5.789, 22.283], [6.244, 9.885, 16.266], [6.61, 5.963, 16.122], [2.04, 1.261, 14.579], [8.762, 4.433, 17.707], [1.582, 2.271, 18.9], [9.843, 0.285, 16.385], [0.399, 1.712, 15.983], [3.146, 9.215, 19.993], [3.563, 4.244, 17.651], [2.865, 2.898, 15.19], [4.209, 3.582, 16.086], [5.583, 2.409, 16.22], [1.994, 5.671, 17.932], [8.568, 2.294, 19.462], [4.424, 8.974, 16.495], [2.171, 5.67, 14.351], [8.416, 5.817, 12.417], [0.657, 9.779, 13.933], [4.266, 5.191, 15.201], [2.063, 3.239, 11.883], [7.391, 8.259, 12.225], [9.732, 0.241, 13.436]]}, "structure_after_r2SCAN": {"cell_angstrom": [10.5, 10.5, 29.0], "elements": "Si Si O O Si O Si O Si Si O O O O O O Si O O Si O O Si O O O O O Si O O O O Si O O Si Si O O Si O Si Si O O Si Si O O O O O O Si O O O O O O O Si O O Si O Si Si O O Si O O O Hf Hf O Hf Hf O Hf Hf O O O O O O Hf O O O O O O O O O Hf Hf O O O Hf Hf O O O Hf O O O O Hf O Hf O O Hf Hf O Hf Hf Hf Hf O O O O O Hf O Hf O O O O O Hf O O O Hf O O Sn O Al Al O O O O Al O Sn O Sn Sn O O O O O Al", "tags": "1010111100011110001000011011000000011001111000111010100111000110000100011122122211121221221112212221211211121222212111221211212111222211212111221111111111111111111111", "positions_angstrom": [[9.559, 5.061, 12.836], [3.743, 7.962, 6.229], [6.008, 6.279, 13.256], [6.683, 7.696, 8.124], [1.26, 9.122, 14.852], [1.187, 7.721, 9.617], [5.376, 6.392, 14.752], [2.705, 5.617, 9.249], [7.82, 4.75, 7.282], [2.595, 2.684, 7.559], [5.491, 1.182, 6.396], [0.239, 1.922, 13.221], [8.139, 7.779, 17.788], [4.454, 2.98, 12.622], [6.693, 9.82, 10.112], [7.615, 5.301, 8.801], [2.109, 6.927, 8.539], [10.08, 1.79, 8.395], [6.299, 6.614, 10.606], [6.416, 6.373, 9.009], [4.412, 10.348, 8.358], [3.906, 3.559, 7.878], [4.159, 0.345, 6.821], [5.68, 0.89, 13.416], [3.008, 0.837, 12.872], [9.396, 4.462, 7.119], [2.611, 10.055, 15.18], [4.7, 0.837, 10.896], [6.806, 7.455, 6.513], [1.114, 6.364, 7.407], [6.284, 1.548, 8.892], [2.072, 2.208, 8.995], [2.573, 7.153, 5.377], [4.028, 4.717, 8.999], [5.128, 5.672, 8.346], [0.323, 1.568, 10.809], [10.458, 8.766, 9.397], [6.64, 1.864, 7.327], [7.368, 5.939, 6.257], [9.199, 4.365, 14.277], [0.509, 2.774, 11.83], [0.417, 5.886, 13.025], [7.919, 9.495, 11.163], [9.496, 8.738, 6.585], [3.752, 9.564, 5.929], [1.523, 3.654, 6.885], [4.468, 1.355, 12.427], [0.776, 1.258, 9.319], [4.293, 4.139, 10.465], [0.493, 5.216, 5.19], [3.22, 5.451, 12.584], [6.892, 3.44, 7.05], [9.848, 3.866, 11.752], [9.544, 8.254, 8.146], [1.056, 6.641, 5.815], [9.321, 8.891, 10.534], [8.438, 0.28, 11.982], [0.808, 10.152, 9.16], [3.296, 7.754, 7.794], [2.926, 1.389, 6.668], [8.011, 1.134, 6.929], [0.349, 9.48, 16.18], [3.482, 4.037, 11.866], [10.473, 7.84, 5.632], [5.292, 7.533, 5.897], [9.605, 1.288, 6.901], [10.063, 10.273, 6.52], [5.494, 0.32, 9.578], [0.107, 3.94, 6.181], [7.954, 8.522, 6.042], [10.096, 2.412, 5.793], [6.994, 6.784, 12.078], [3.005, 2.375, 19.132], [8.231, 9.494, 19.736], [1.588, 4.193, 21.688], [8.308, 0.692, 23.07], [6.854, 2.643, 17.817], [4.306, 7.697, 21.494], [3.061, 0.694, 23.079], [5.722, 2.443, 21.969], [3.526, 10.432, 17.565], [1.593, 9.349, 18.182], [9.727, 3.718, 16.021], [9.558, 4.196, 21.484], [0.228, 2.467, 19.936], [9.557, 0.694, 21.488], [4.357, 2.447, 23.446], [2.963, 7.837, 17.411], [4.307, 0.697, 21.492], [0.474, 5.944, 21.97], [0.557, 7.491, 18.032], [5.526, 7.9, 17.794], [8.662, 0.148, 17.535], [9.556, 7.695, 21.484], [1.587, 7.696, 21.689], [8.046, 2.392, 16.163], [9.605, 2.446, 23.444], [7.165, 9.445, 23.493], [7.164, 5.94, 23.498], [6.966, 9.459, 18.189], [5.722, 9.444, 21.972], [5.841, 4.326, 18.004], [6.065, 0.836, 18.197], [1.914, 2.444, 23.505], [9.456, 7.596, 19.366], [9.488, 0.642, 19.385], [2.924, 5.963, 19.334], [1.915, 9.444, 23.504], [0.224, 9.384, 19.761], [3.059, 7.694, 23.081], [6.836, 0.694, 21.678], [4.307, 4.201, 21.494], [1.587, 0.694, 21.691], [5.498, 9.427, 19.799], [0.474, 2.443, 21.973], [5.423, 2.54, 19.832], [6.871, 6.146, 17.878], [5.45, 6.056, 19.75], [9.606, 9.44, 23.444], [8.311, 7.69, 23.07], [9.448, 4.294, 19.377], [7.164, 2.441, 23.493], [4.326, 0.702, 19.328], [4.13, 7.702, 19.373], [0.473, 9.443, 21.972], [6.657, 1.084, 15.071], [6.837, 4.194, 21.679], [0.539, 3.89, 17.908], [1.009, 5.266, 15.831], [1.808, 7.664, 14.663], [6.834, 7.692, 21.686], [3.059, 4.194, 23.08], [9.606, 5.941, 23.441], [8.31, 4.191, 23.069], [0.196, 5.848, 19.848], [8.636, 0.364, 14.694], [4.356, 5.944, 23.456], [0.751, 0.789, 18.159], [1.914, 5.944, 23.5], [4.258, 4.236, 19.295], [4.667, 7.848, 14.792], [8.182, 5.919, 19.54], [4.358, 9.446, 23.45], [5.72, 5.941, 21.977], [6.079, 9.971, 16.042], [6.463, 6.093, 15.902], [1.889, 1.395, 14.403], [8.529, 4.605, 17.435], [1.358, 2.407, 18.583], [9.706, 0.397, 16.147], [0.239, 1.837, 15.783], [2.907, 9.345, 19.705], [3.303, 4.37, 17.402], [2.68, 3.064, 14.966], [4.037, 3.704, 15.871], [5.408, 2.522, 15.995], [1.746, 5.82, 17.676], [8.351, 2.444, 19.164], [4.249, 9.052, 16.247], [2.044, 5.783, 14.138], [8.353, 5.919, 12.215], [0.527, 9.941, 13.662], [4.12, 5.316, 15.026], [1.992, 3.36, 11.764], [7.366, 8.359, 12.198], [9.615, 0.425, 13.216]]}, "run_times": ["melt and quench of 2 cells with the learned potential PET-MAD, 64 runs (166 atoms): 2,218 to 4,771 s each on 4 vCPUs (AMD EPYC, Intel Xeon).", "r²SCAN relaxation, 128 runs (166 atoms): 93 to 1,556 s each on 16 vCPUs (AMD EPYC, Intel Xeon).", "HSE06 single point, 4 runs (166 atoms): 420 to 564 s each on 16 vCPUs (AMD EPYC)."]}